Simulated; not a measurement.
{"title": "A matched pair for the selective deposition of Ru: RuO₄, with no inhibitor, on Ru(0001) and on fluorinated HfO₂", "precursor": "RuO₄ [ruthenium tetroxide]", "co-reactant": "H₂ [hydrogen]", "series": ["Selective deposition: each precursor, with no inhibitor, on two surfaces. The first is bare Ru(0001), and the second is amorphous HfO₂ with 6.7 F per nm²", "Selective deposition: RuO₄ [ruthenium tetroxide], with no inhibitor, on two surfaces. The first is bare Ru(0001), and the second is each member in turn"], "method": "Plane-wave PAW DFT, on periodic slabs. Learned potentials quenched any glass and proposed the poses and paths, and r²SCAN+rVV10 refined the lowest, so it gives the structures, bond lengths and charges. The other functionals' energies are single points on those structures, with hybrids only where the slab has a gap. A lower pose or path may exist, and only a few sorts of first reaction were searched.", "known_errors": "Such calculations failed our test of whether they predict a measured selectivity. A kinetic rule, which we fixed beforehand, turned their energies into a call of growth on one surface, on the other, or with no selectivity. It was right for 22 of 50 published cases (44%), where always saying “no selectivity” is right for 25. Of the 25 selective cases it got 6 and had 3 backwards, and it called 9 of the other 25 selective. Where all the functionals agreed it was right for 19 of 38. On 24 further cases it got 11, as does that same guess. This tests the slabs, the energies and that rule together, and says nothing of any one energy's accuracy. The simpler comparisons of rates that are given here weren't tested themselves, and neither they nor the methods' agreement should be read as a forecast of whether or where a film grows. Each surface is one small, ideal patch, which is taken to stay as it is. A rate is that of the most reactive site that was found, however scarce, so a face with few such sites can seem as reactive as one with many. Steps, grain boundaries, dirt, later reactions, the precursor's decomposition in the gas and the growth of nuclei are left out, so a ratio of first steps' rates isn't a film's selectivity. This method's transition states missed our check against measurements: r²SCAN+rVV10 put 18 of 19, mostly of small molecules on silicon and metals, lower against the gas than experiments do, and was off by 0.38 eV on average (76% of their mean size, or 3.7 decades in a rate at 250 °C), and rev-vdW-DF2 by 0.30 eV (59%). A second check judged r²SCAN+rVV10's mean errors by pass marks that we fixed beforehand. Its measurements are mostly of small molecules, and its desorptions mostly of weakly bound ones, near 200 K. The 55 free-energy barriers to desorption from metals were 22% off, mostly too high, which passes, but is no better than guessing one value for all (rev-vdW-DF2 was 30% off, mostly too low, and misses). Without Au and Ag r²SCAN+rVV10's error is 32%, which would miss. The 31 on bare oxides and graphite were 18% off, which passes (rev-vdW-DF2 was 29% off, and misses). The 20 prefactors of desorption were 1.5 decades off, mostly too high, which only just passes, but is no better than guessing one value for all. The 16 free-energy barriers to a first reaction on metals were 26% off, mostly too low, which misses (rev-vdW-DF2 was 26% off, mostly too low, and misses). The 14 free-energy barriers to a layer's decomposition on metals were 51% off, mostly too high, which misses, and is no better than guessing one value for all (rev-vdW-DF2 was 50% off, and misses). The worst was four times too high, in a perfect layer that left its fragments no free site, and 3 more layers gave no value. The 10 chances that a precursor reacts at a collision were 4.2 decades off, too high in 8, which misses, and is no better than guessing one value for all (rev-vdW-DF2 was 4.0 decades off, too high in 8, and misses). About half of those references are our estimates from the dose that saturates a face, whereas the calculation is for its best site. The 12 chances that H₂ or CH₄ reacts at a collision with a metal were 1.6 decades off, too high in 12, which passes (rev-vdW-DF2 was 1.0 decades off, too high in 10, and passes). The 43 full layers' densities were 27% off, which misses. On metals the outcome was right for 42 of 43 molecules that react on heating, and 18 of 27 that leave whole, which misses. Another 5 of its slowest cases hadn't ended. No rate was checked for a precursor of Mo, Ru or Hf, on a native oxide, or for any precursor on a layer. The fluorinated HfO₂ slab isn't in its lowest form. The values here count from the slab as it was prepared, unless they say otherwise.", "definitions": "Energies are electronic ones, in eV, with no zero-point term. A binding energy, a top and a reaction energy count from the surface and the molecule apart, and are negative where they lie lower. A reaction's top is its highest saddle, or what stands in for one, and its products may lie higher still. Its barrier is that top above the whole molecule's bound state, as it's given. No barrier was searched between that state and the gas or a path's start, so the desorption barrier is taken as the binding's size. A reaction's values are those of the site where its path was followed, and its product may lie lower at another. A table of the fastest reaction's rates takes each method's own fastest at each temperature. A star marks what is bound to the surface, and ·H a molecule or ligand that has taken up a hydrogen.", "rates": {"about": "Rates are by transition-state theory, from each named method's energies on r²SCAN+rVV10's structures, with a value for each temperature. The spread is the range of the methods' logarithms. rev-vdW-DF2 and optB88-vdW are close kin, so their agreement shows little. Gases are ideal, with their translation, rigid rotation, symmetry number and spin. Calculated vibrations are r²SCAN+rVV10's harmonic ones, of the whole molecule and of the surface's light atoms that it engages. A small imaginary one counts as real, and any under 50 cm⁻¹ is raised to that. Every site is taken to cover 0.2 nm², to match the calculated one, to ignore its neighbours and to trap each molecule that strikes it while it's empty. Desorption follows from that by detailed balance. “At once” marks a constant over kT/h, about 10¹³ s⁻¹, where this theory fails and no spread is given. A reaction's rate is how fast an unreacted site is converted for good, if that were its only reaction. A product can fall back until its by-product leaves, or until a further step uses it up, which is assumed to take a second. Only the time that a site spends unreacted is counted, so a rate can exceed that step's. An H atom that splits off an arriving molecule on a metal is assumed not to return. The rate includes the wait for a molecule, so it can't exceed the collisions, and methods that all reach that limit may still differ on the barrier. Tunnelling, other conformers and a weakly bound molecule's free gliding are left out, so the spread isn't the whole error. These are single steps on an ideal face, and not rates of growth.", "celsius": [150, 250, 350], "pressures_Pa": {"precursor": 10, "co-reactant": 100}}, "surfaces": {"Ru(0001)": {"is": "bare Ru(0001)", "work_function_eV": {"r²SCAN+rVV10": 5.15}}, "fluorinated HfO₂": {"is": "amorphous HfO₂ with 6.7 F per nm²", "note": "This is one patch of 1.2 nm² of one glass, whose sites differ from each other and from other patches'.", "slab's_band_edges_from_the_vacuum_eV": {"r²SCAN+rVV10": {"highest_filled": -7.09, "lowest_empty": -2.74}, "HSE06-D3(BJ)": {"highest_filled": -7.78, "lowest_empty": -2.34}}}}, "precursor_on_the_clean_surfaces": {"Ru(0001)": {"cell": "1.01 nm², 64 atoms before the gas, 3×3 k-points and 540 eV", "doubts": ["Some of these results are doubtful; see the notes after them."], "whole_molecule": {"held_by": "9 bonds between its O and the face's Ru and 1 bond between its Ru and the face's Ru", "shortest_distances_Å": {"its O to the face's Ru": 2.13, "its Ru to the face's Ru": 2.78}, "its_most_stretched_bond": "Ru–O, by 17%", "bader_charge_of_the_bound_molecule_e": -1.9, "binding_energy_eV": {"r²SCAN+rVV10": -4.76, "rev-vdW-DF2": -4.09, "optB88-vdW": -4.15, "spread": "0.67 eV (14%)"}, "vibrations": "calculated", "desorption": {"log10_prefactor_per_second_at_250_C": 16.8, "log10_rate_constant_per_second": {"r²SCAN+rVV10": [-39.2, -28.5, -21.2], "rev-vdW-DF2": [-31.1, -21.9, -15.7], "optB88-vdW": [-31.9, -22.5, -16.2], "spread": [8.1, 6.6, 5.5]}}}, "fastest_reaction_by_r²SCAN+rVV10_at_250_C": {"equation": "RuO₄ → RuO₃* + O*", "doubts": ["Some of these results are doubtful; see the notes after them."], "sort": "scission of its Ru–O bond", "lengths_at_its_top_Å": {"Ru–O, parting": 2.31}, "bader_charge_of_the_gas's_atoms_at_its_end_e": -2.4, "barrier_eV": "Its top lies below the bound state that is given.", "top_eV": {"r²SCAN+rVV10": -5.26, "rev-vdW-DF2": -4.54, "optB88-vdW": -4.56, "spread": "0.72 eV (14%)"}, "reaction_energy_eV": {"r²SCAN+rVV10": -5.64, "rev-vdW-DF2": -4.83, "optB88-vdW": -4.86, "spread": "0.81 eV (14%)"}, "vibrations": "calculated", "notes_on_the_results": {"doubts": ["One of its bonds parts where no saddle was located, so its saddle is that of another stage.", "Its reaction energy is that of a lower form of the product, to which no way was calculated."]}}, "log10_rate_of_the_fastest_reaction_per_site_per_second": {"r²SCAN+rVV10": [4.3, 4.3, 4.2], "rev-vdW-DF2": [4.3, 4.3, 4.2], "optB88-vdW": [4.3, 4.3, 4.2], "spread": [0.0, 0.0, 0.0]}, "notes_on_the_results": {"doubts": ["The search for poses also met a reacted state (RuO₄ → RuO₂* + O* + O*) at about -6.7 eV in r²SCAN+rVV10, below the bound molecule and every product on the surface that is given. No path to it is given, so the molecule may be held more firmly than these values and rates suggest.", "One of its paths starts from a minimum at about -5.3 eV in r²SCAN+rVV10, which lies below the bound molecule but wasn't counted as whole. A molecule that settles there is held more firmly, and may face higher barriers, than is given."]}}, "fluorinated HfO₂": {"cell": "1.19 nm², 97 atoms before the gas, 1×1 k-points and 570 eV", "whole_molecule": {"held_by": "2 bonds between its O and the face's Hf", "shortest_distances_Å": {"its O to the face's Hf": 2.43}, "bader_charge_of_the_bound_molecule_e": -0.17, "binding_energy_eV": {"r²SCAN+rVV10": -1.05, "rev-vdW-DF2": -0.76, "optB88-vdW": -0.96, "HSE06-D3(BJ)": -0.9, "spread": "0.29 eV (28%)"}, "vibrations": "calculated", "desorption": {"log10_prefactor_per_second_at_250_C": 15.9, "log10_rate_constant_per_second": {"r²SCAN+rVV10": [4.6, 6.7, 8.2], "rev-vdW-DF2": [8.1, 9.6, 10.6], "optB88-vdW": [5.6, 7.6, 8.9], "HSE06-D3(BJ)": [6.4, 8.2, 9.4], "spread": [3.5, 2.9, 2.4]}}}, "fastest_reaction_by_r²SCAN+rVV10_at_250_C": {"equation": "F* + RuO₄ → RuO₄F*, bound by one of its O in the place of that F", "doubts": ["Some of these results are doubtful; see the notes after them."], "sort": "insertion of its Ru=O into the face's bond to F", "lengths_at_its_top_Å": {"F–Hf, parting": 2.66, "Ru–F, forming": 2.3, "O–Hf, forming": 2.15}, "bader_charge_of_the_gas's_atoms_at_its_end_e": 0.0, "barrier_eV": {"r²SCAN+rVV10": 1.64, "rev-vdW-DF2": 1.59, "optB88-vdW": 1.68, "HSE06-D3(BJ)": 1.68, "spread": "0.09 eV (5%)"}, "top_eV": {"r²SCAN+rVV10": 0.59, "rev-vdW-DF2": 0.84, "optB88-vdW": 0.71, "HSE06-D3(BJ)": 0.78, "spread": "0.25 eV (42%)"}, "reaction_energy_eV": {"r²SCAN+rVV10": 0.3, "rev-vdW-DF2": 0.6, "optB88-vdW": 0.47, "HSE06-D3(BJ)": 0.48, "spread": "0.30 eV (100%)"}, "vibrations": "calculated", "log10_prefactor_per_second_at_250_C": 11.7, "notes_on_the_results": {"doubts": ["By r²SCAN+rVV10 at 250 °C its product mostly falls back, so its rate rests on the assumed further step, and would be higher if that is quicker."]}}, "log10_rate_of_the_fastest_reaction_per_site_per_second": {"r²SCAN+rVV10": [-17.4, -16.4, -15.8], "rev-vdW-DF2": [-20.7, -19.2, -18.1], "optB88-vdW": [-19.2, -17.9, -17.1], "HSE06-D3(BJ)": [-19.3, -18.1, -17.2], "spread": [3.3, 2.8, 2.3]}}}, "co_reactant_on_the_clean_surface": {"Ru(0001)": {"cell": "1.01 nm², 64 atoms before the gas, 3×3 k-points and 510 eV", "doubts": ["Some of these results are doubtful; see the notes after them."], "whole_molecule": {"held_by": "2 bonds between its H and the face's Ru", "shortest_distances_Å": {"its H to the face's Ru": 1.7}, "its_most_stretched_bond": "H–H, by 28%", "bader_charge_of_the_bound_molecule_e": -0.07, "binding_energy_eV": {"r²SCAN+rVV10": -0.68, "rev-vdW-DF2": -0.51, "optB88-vdW": -0.43, "spread": "0.25 eV (37%)"}, "vibrations": "calculated", "desorption": {"log10_prefactor_per_second_at_250_C": 14.7, "log10_rate_constant_per_second": {"r²SCAN+rVV10": [7.1, 8.5, 9.5], "rev-vdW-DF2": [9.1, 10.2, 10.9], "optB88-vdW": [10.1, 11.0, 11.6], "spread": [3.0, 2.5, 2.1]}}}, "fastest_reaction_by_r²SCAN+rVV10_at_250_C": {"equation": "H₂ → H* + H*", "doubts": ["Some of these results are doubtful; see the notes after them."], "sort": "scission of its H–H bond", "lengths_at_its_top_Å": {"H–H, parting": 1.17}, "bader_charge_of_the_gas's_atoms_at_its_end_e": -0.56, "barrier_eV": {"r²SCAN+rVV10": 0.02, "rev-vdW-DF2": 0.03, "optB88-vdW": 0.04, "spread": "0.02 eV"}, "top_eV": {"r²SCAN+rVV10": -0.66, "rev-vdW-DF2": -0.48, "optB88-vdW": -0.38, "spread": "0.28 eV (42%)"}, "reaction_energy_eV": {"r²SCAN+rVV10": -1.38, "rev-vdW-DF2": -1.17, "optB88-vdW": -1.04, "spread": "0.34 eV (25%)"}, "vibrations": "calculated", "notes_on_the_results": {"doubts": ["By r²SCAN+rVV10 at 250 °C its H could return within a second, so its rate holds only if that H is carried off."]}}, "log10_rate_of_the_fastest_reaction_per_site_per_second": {"r²SCAN+rVV10": [6.3, 6.2, 6.2], "rev-vdW-DF2": [6.3, 6.2, 6.2], "optB88-vdW": [6.3, 6.2, 6.2], "spread": [0.0, 0.0, 0.0]}, "notes_on_the_results": {"doubts": ["The bound molecule has a bond far longer than in the gas (H–H, by 28%), so it's only loosely called whole."]}}}, "comparison": {"about": "These are calculated steps on ideal slabs, and no forecast of whether or where a film grows, even where the methods agree. A rule that we built on such steps called 22 of 50 published cases of selective deposition rightly (44%), where always saying “no selectivity” gets 25. What follows comes from the same states as the rates above. The precursor's uptake is how often an empty site gains it for at least a second. Where the bound molecule stays that long, every collision is assumed to count, less any that a calculated saddle before that state turns back. Otherwise it's the collisions times the chance of its likeliest reaction that leaves its central atom there. It has a range where a product can fall back or carry that atom off, or where the whole molecule, if it ignored its neighbours, would fill most sites but leaves within a second, as the further step that uses that state up takes a second or no time. Where r²SCAN+rVV10 has a by-product leave within that second, its calculated exit is the further step, and gives no range.", "log10_of_the_precursor's_uptake_on_Ru(0001)_over_that_on_fluorinated HfO₂": {"r²SCAN+rVV10": ["12.4 to 21.5", "10.8 to 20.6", "9.7 to 20.0"], "rev-vdW-DF2": ["15.3 to 25.0", "13.2 to 23.4", "11.7 to 22.3"], "optB88-vdW": ["13.9 to 23.5", "12.0 to 22.2", "10.8 to 21.3"], "spread": [3.5, 2.8, 2.3]}, "at_250_C": "By r²SCAN+rVV10, on Ru(0001) the precursor binds by 4.8 eV and stays, and is assumed to be taken up at every collision, which is an upper limit, as any barrier on its way in is left out. On fluorinated HfO₂ the precursor is taken up by reacting (F* + RuO₄ → RuO₄F*, bound by one of its O in the place of that F), at under 10^-10 s⁻¹, or at about 10^-7 s⁻¹ if that product, which can fall back, is used up at once. Its calculated uptake is at least tenfold faster on Ru(0001) by all 3 methods."}}